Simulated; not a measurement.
{"formula": "Gd2Zn(SO4)2(TeO3)2", "space_group": "P-1", "property": "dielectric response", "method": {"name": "r²SCAN finite displacements for the vibrations and the Born charges, by forces and Berry phases, and HSE06 perturbation theory for the electronic permittivity, at 0 K, in its magnetic order", "program": "dft", "known_error": "In our tests of this method on magnetic insulators in which HSE06 gave a value, most of them with a U, the electronic permittivity was typically 5% from the measured one (12 crystals, whose mean errors reached 10%), and the static one typically 7% (15, many measured at room temperature, whose mean errors reached 21%)."}, "notes": ["Perturbation theory here doesn't take r²SCAN with spin, so the electronic permittivity is HSE06's, on the same structure.", "The indices and the reflectance, at normal incidence, hold well below the gap and above the vibrations, and the polarisability is by Clausius and Mossotti's relation. A single permittivity is a mean over directions, and the single index and the reflectance follow from the mean electronic permittivity. The principal indices are listed lowest first, and the birefringence is their spread.", "Tensors have x along a and y in the plane of a and b, and a Born tensor is that of the atom at its site's listed position, with a row for each direction of the field. An element's sites are numbered in the structure's order.", "The listed frequencies are harmonic, at Γ and transverse, with each degenerate set given once. Stability away from Γ wasn't calculated.", "The values leave out spin–orbit coupling.", "The remaining notes are on the crystal's structure and ground state.", "The gap in r²SCAN is typically 20 to 30% too narrow, by our tests.", "With spin–orbit coupling a gap in r²SCAN is usually too narrow, so it needn't be nearer the real one than the gap without.", "r²SCAN can choose the wrong magnetic order, or give one to a crystal that really has none."], "caution": "The crystal's structure or ground state is in some doubt; see the notes after the results.", "values": {"static_permittivity": 9.24, "electronic_permittivity": 3.19, "ionic_permittivity": 6.06, "refractive_index": 1.79, "principal_refractive_indices": [1.729, 1.797, 1.828], "birefringence": 0.099, "reflectance_below_the_gap": 0.079, "electronic_polarisability_Å3_per_formula_unit": 29.4, "static_permittivity_tensor": [[10.4, 0.71, -0.68], [0.71, 8.11, -0.55], [-0.68, -0.55, 9.22]], "electronic_permittivity_tensor": [[3.34, 0.03, 0.01], [0.03, 3.08, -0.12], [0.01, -0.12, 3.14]], "born_charges_e": [{"site": "Gd", "mean": 4.18, "tensor": [[4.46, -0.1, 0.1], [0.19, 3.97, 0.28], [-0.05, -0.08, 4.11]]}, {"site": "Zn", "mean": 2.45, "tensor": [[2.73, 0.05, -0.22], [-0.27, 2.29, -0.39], [-0.07, 0.21, 2.35]]}, {"site": "Te", "mean": 3.44, "tensor": [[4.03, 0.18, -0.11], [0.19, 3.04, -0.73], [0.12, -0.74, 3.25]]}, {"site": "S", "mean": 3.85, "tensor": [[3.79, 0.01, 0.39], [-0.34, 3.88, 0.51], [-0.05, 0.64, 3.88]]}, {"site": "O1", "mean": -1.61, "tensor": [[-1.65, -0.38, -0.43], [-0.44, -1.94, -0.08], [-0.36, -0.12, -1.24]]}, {"site": "O2", "mean": -1.75, "tensor": [[-1.28, 0.04, -0.14], [0.15, -1.76, -0.96], [-0.02, -0.98, -2.2]]}, {"site": "O3", "mean": -1.74, "tensor": [[-1.42, 0.14, -0.67], [0.23, -2.09, 0.44], [-0.58, 0.39, -1.72]]}, {"site": "O4", "mean": -1.87, "tensor": [[-2.08, 0.61, 0.39], [0.44, -1.71, 0.24], [-0.07, 0.67, -1.82]]}, {"site": "O5", "mean": -1.98, "tensor": [[-1.67, 0.07, 0.94], [-0.39, -2.04, 0.92], [0.92, 0.51, -2.24]]}, {"site": "O6", "mean": -2.01, "tensor": [[-2.95, -1.07, -0.96], [-0.51, -1.24, -0.1], [-0.47, -0.11, -1.84]]}, {"site": "O7", "mean": -1.73, "tensor": [[-2.59, 0.46, 0.61], [0.61, -1.25, -0.32], [0.59, -0.27, -1.35]]}], "infrared_active_frequencies_cm-1": [90, 98, 118, 127, 143, 159, 165, 174, 190, 193, 204, 224, 241, 247, 280, 364, 405, 420, 467, 481, 584, 596, 628, 653, 689, 762, 990, 1057, 1126, 1164], "permittivity_that_each_adds": [0.09, 0.07, 0.2, 0.28, 0.46, 0.45, 0.72, 0.1, 0.55, 0.37, 0.48, 0.36, 0.22, 0.12, 0.35, 0.06, 0.07, 0.06, 0.18, 0.01, 0.03, 0.05, 0.23, 0.07, 0.14, 0.05, 0.03, 0.06, 0.1, 0.1], "other_optical_frequencies_cm-1": [64, 86, 97, 113, 133, 138, 149, 163, 168, 182, 190, 213, 218, 258, 307, 358, 410, 430, 451, 481, 593, 598, 641, 654, 699, 772, 1004, 1083, 1132, 1152], "highest_polar_longitudinal_frequency_cm-1": 1229}, "structure": {"cell": {"a": 5.286, "b": 7.879, "c": 8.147, "alpha": 64.13, "beta": 73.21, "gamma": 85.59}, "sites": [["Gd", "2i", 0.0813, 0.2516, 0.5167], ["Zn", "1a", 0, 0, 0], ["Te", "2i", 0.4837, 0.7293, 0.1587], ["S", "2i", 0.2363, 0.7526, 0.7522], ["O", "2i", 0.1057, 0.5912, 0.7567], ["O", "2i", 0.1281, 0.7721, 0.9303], ["O", "2i", 0.1798, 0.9218, 0.589], ["O", "2i", 0.2503, 0.924, 0.1638], ["O", "2i", 0.253, 0.5627, 0.3921], ["O", "2i", 0.2801, 0.1923, 0.7512], ["O", "2i", 0.4764, 0.2688, 0.281]], "relaxed_in": "r²SCAN", "starting_structure": "a calculated one from the Materials Project"}, "ground_state": {"method": "r²SCAN", "program": "dft", "energy_above_hull_meV_per_atom": 0, "magnetic_order": "ferromagnetic", "kind_of_order_is_decided_in_this_method": false}, "notes_on_the_results": {"notes": ["Of the 6.06 that the ions add to the mean permittivity, 0.72 comes from the vibration at 165 cm⁻¹ (kinetic energy 61% O, 16% Gd and 11% Zn) and 0.55 from that at 190 cm⁻¹ (60% O, 24% Gd and 11% Zn). The lowest vibration that adds 0.1 or more is at 118 cm⁻¹ (44% O, 21% Zn, 16% Te and 13% S), and adds 0.20. The polar vibrations' mean frequency, weighted by what each adds and taken over inverse squares, is 189 cm⁻¹. That leaves out those under 98 cm⁻¹, which together add only 0.09.", "The lowest optical vibration's kinetic energy is 49% O and 34% Gd, and the highest one's 55% O and 45% S.", "The structure's symmetry forbids piezoelectricity.", "For comparison, the crystal was relaxed again and calculated wholly in PBEsol. Its volume there is 2.4% smaller. Its gap on the k-mesh is then 2.95 eV. That gives a mean electronic permittivity of 3.76 and a static one of 11.5, with the lowest vibration at 71 cm⁻¹. That relaxation, and any run in PBEsol with phonons or Berry phases, count in this record's times, but not in its values.", "The remaining notes are on the crystal's structure and ground state.", "The magnetic order is undecided, since the lowest states are too close to rank with confidence."]}, "run_times": {"this_property": ["r²SCAN finite-difference Γ-point phonons with their ground state (21 atoms, 45 k-points, spin-polarised): 6.0 min on 16 vCPUs (AMD EPYC).", "r²SCAN single point with Berry-phase polarisation, 64 runs (21 atoms, 45 k-points, spin-polarised): 9 to 51 s each on 16 vCPUs, summing to 24 min.", "HSE06 single point (21 atoms, 12 k-points, spin-polarised): 34 s on 16 vCPUs (Intel Xeon).", "HSE06 DFPT permittivity and Born charges with their ground state (21 atoms, 12 k-points, further k-points of its own for the field's response, spin-polarised): 7.0 min on 32 vCPUs (Intel Xeon).", "PBEsol single point, 2 runs (21 atoms, spin-polarised): 11 s (45 k-points) and 22 s (140 k-points) on 16 vCPUs (AMD EPYC).", "PBEsol relaxation (21 atoms, 45 k-points, spin-polarised, 8 steps): 20 s on 16 vCPUs (AMD EPYC).", "PBEsol single point with band energies, 2 runs (21 atoms, 140 k-points, spin-polarised): 25 s (bands at 30 k-points) and 34 s (bands at 151 k-points) on 16 vCPUs (AMD EPYC).", "PBEsol DFPT Γ-point phonons, permittivity and Born charges with their ground state (21 atoms, 60 k-points, further k-points of its own for the field's response, spin-polarised): 4.6 min on 16 vCPUs (Intel Xeon).", "Together these used 14 vCPU-hours."]}}